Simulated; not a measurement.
{"fragment": "SiF", "formula": "SiF", "face": "C49-TiSi₂(021)", "about": "Part of a network of reactions for the thermal atomic layer deposition of TiSi2 on itself. The slab was cut from the crystal at rev-vdW-DF2's lattice (a = 3.537, b = 13.585, c = 3.572 Å), and is 8.6 Å thick, with its lowest 56% of atoms held and Si outermost. In rev-vdW-DF2 it had the lowest surface energy, by only 0.1%, of 34 endings of 9 low-index faces that aren't polar, each in its smallest cell, at chemical potentials midway between those of the film's equilibria with its two neighbouring solids. In rev-vdW-DF2's tests of this slab with Cl, CO and an adatom, a finer k-mesh than the energies' moved an energy of adsorption by up to 0.010 eV (0.7%), a wider cell (where the site was the same) by 0.01 eV (0.8%), and more held layers by 0.04 eV (3.3%), where the percentages are of those energies' mean size. By rev-vdW-DF2's static energies this ending would take up more Si even at the film's Si-poor limit, so a lone fragment here binds to a face that would probably be partly covered. The solid TiSi2 of a cycle's reactions is the usual form, against which this one's static energy is -0.015 eV an atom in rev-vdW-DF2. The film is taken to be this form of the crystal, though it may grow in another, or be amorphous.", "method": "Plane-wave PAW DFT. rev-vdW-DF2 made the structures and vibrations, from starts that learned potentials proposed, and r²SCAN+rVV10, optB88-vdW and RPBE are single points on those structures. optB88-vdW is close kin to rev-vdW-DF2, so their agreement shows little, and RPBE has no dispersion, so it binds large fragments too weakly. A star marks what is adsorbed. Each fragment is alone in its cell on a clean face, where a film that grows is crowded and rough. Energies are electronic, with no zero-point energy unless they say so. The slab is Ti30Si60, with its lowest 50 atoms held, in a cell of 1.36 nm² by 25 Å, with a dipole correction. Its k-mesh is 2×2 shifted for structures and 3×3 for energies, which are extrapolated from a Gaussian smearing of 0.2 eV. Each energy had a search for lower electronic states. rev-vdW-DF2's also tested for a magnet, and the other methods have spin only where it found one. Free molecules and solids were relaxed in rev-vdW-DF2 too, in cells and meshes of their own, and each method has one cutoff for them and the slab. Atoms count as bonded within 1.22 times the sum of their covalent radii plus 0.1 Å, and hollows of different stacking aren't told apart. Wavenumbers are with the slab held still, so by the reduced mass the stretch of a bond to one of its atoms is too low, by up to about half where that atom is much the lighter.", "search": "The learned potential PET-MAD relaxed 40 starts, which were made by docking it at random sites. It then tried 16 changes to the lowest. Another learned potential relaxed 48 more starts. DFT relaxed 2 of the proposed structures.", "known_errors": ["Against 9 binding energies of H, O and small molecules on Ru, Rh and Ir, derived from measurements, the mean absolute error was 0.33 eV (29% of the mean size) in rev-vdW-DF2, 0.49 (43%) in r²SCAN+rVV10, 0.33 (29%) in optB88-vdW and 0.29 (25%) in RPBE. In rev-vdW-DF2, all of them were too strong. RPBE's error is mostly that of NH₃ and two alkanes, which it binds too weakly or not at all. In rev-vdW-DF2, 7 differences between them of over 0.2 eV (0.61 on average) were 25% off, and 100% had the right sign. So rev-vdW-DF2 missed our pass mark (0.2 eV and 25%, with differences under 50% off and 85% right in sign). Trends between faces are barely tested. No measured case had a halogen, a precursor or a large ligand, or was on Mo or a compound.", "A random 75 early fragments were searched again, about three times as hard and from another seed. In rev-vdW-DF2 that found a state over 0.1 eV lower (3% of a mean formation energy) in 6 of them, by at most 0.8 eV. The larger ones among them had had about 50 to 65 starts on PET-MAD, where later ones have 112."], "first_starts_that_became_something_else_on_PET-MAD": {"F* + Si*": 5}, "formation_energy_eV": {"reaction": "HF(g) + SiH4(g) → SiF* + 2.5 H2(g)", "rev-vdW-DF2": -1.79, "r²SCAN+rVV10": -1.87, "optB88-vdW": -1.68, "RPBE": -1.37, "range": "0.50 eV, 30% of their mean size (0.19 eV without RPBE)", "signs": "agree"}, "in_rev-vdW-DF2": {"bonded": "Si to 4 Si and 2 Ti", "bonds_to_the_slab_Å": {"Si2–Si(s)": [2.48, 2.48, 2.75, 2.86], "Si2–Ti(s)": [2.69, 2.69]}, "own_bonds_Å": {"F1–Si2": 1.62}, "bader_charge_e": -0.24, "bader_charges_e": {"F1": -0.86, "Si2": 0.62}, "work_function_eV": {"clean": 4.95, "with_it": 5.03}, "d_band_centre_of_the_bonded_atoms_when_clean_eV": 1.01, "largest_move_of_a_slab_atom_Å": 0.19, "wavenumbers_cm-1": "106 114 173 199 265 812", "poses_and_their_eV_above_it_on_the_structures_mesh": [["Si to 4 Si and 2 Ti", 0.0], ["Si to 2 Si and 1 Ti", 0.32]], "structure_Å": "F1 0.00 0.00 2.25; Si2 -0.09 -0.11 0.64; Si(s) -0.58 -0.66 -2.01; Ti(s) -0.71 1.86 -1.09; Ti(s) 1.94 -0.44 -1.09; Si(s) -2.36 -0.14 -0.36; Si(s) 0.19 -2.36 -0.36; Si(s) 1.74 2.01 0.05"}, "run_times": ["a search for a fragment's poses with the learned potential PET-MAD (92 atoms): 109 s on 16 vCPUs (AMD EPYC).", "relaxations with a learned potential, and not DFT (92 atoms): 7 s on one shared H100.", "rev-vdW-DF2 relaxation of a slab, 3 runs (90 to 92 atoms): 52 to 100 s each on 16 vCPUs (AMD EPYC, Intel Xeon).", "rev-vdW-DF2 single point on a slab, with a search for lower electronic states, 3 runs (90 to 92 atoms): 31 to 283 s each on 16 vCPUs (AMD EPYC, Intel Xeon).", "r²SCAN+rVV10 single point on a slab, with a search for lower electronic states, 2 runs (90 to 92 atoms): 98 to 119 s each on 16 vCPUs (AMD EPYC).", "optB88-vdW single point on a slab, with a search for lower electronic states, 2 runs (90 to 92 atoms): 33 to 53 s each on 16 vCPUs (AMD EPYC).", "RPBE single point on a slab, with a search for lower electronic states, 2 runs (90 to 92 atoms): 44 to 94 s each on 16 vCPUs (AMD EPYC, Intel Xeon).", "rev-vdW-DF2 force constants of an adsorbate by finite differences in the DFT code (92 atoms): 292 s on 16 vCPUs (Intel Xeon)."]}